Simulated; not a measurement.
{"formula": "CaY2Te4", "space_group": "Imma", "property": "orbital make-up of the electronic states", "method": {"name": "r²SCAN+rVV10, with Löwdin's projections of the states", "program": "our DFT code", "known_error": "In our tests on 61 crystals, our DFT code and VASP agreed within 0.05 eV on a centre and 1 point on a share nine times in ten, but another choice of orbitals often changes a share by 10 to 60% of itself, and typically moves a centre by 0.1 eV, or by 0.3 for an early metal's d and 0.7 for a metal's p."}, "notes": ["Our DFT code projects the states on free atoms' orbitals, made orthogonal by Löwdin's method, and our own script averages over energy, so counts and shares are approximate.", "A shell's centre is the mean energy of the middle 80% of its filled states, over all its element's atoms, and its marks are the means around their 10% and 90% points. Its count includes its share of the bonds, so a formally empty shell has one too.", "Energies are from the valence-band top, and states are counted down to −17 eV. A shell may have gaps between its marks, so its centre is a mean and needn't be a level. Weight in a distant band can pull a mark far out, and the centre too.", "The shares of the highest filled and the lowest empty state are means over any states that are degenerate with them. Those within 0.3 eV can differ, since a flatter band nearby can outweigh that state.", "The rest of the states lies in shells that aren't named, such as most elements' outer s, or in no orbital, as between the atoms. Most metals' empty p shells aren't projected on, so their neighbours' counts and shares take in part of that weight.", "The empty d shell of Ca is projected on for the shares, and not for the counts.", "The d shells of Ca and Y are wide enough to take in part of the neighbours' states, so their weight in the filled states can be too high.", "These states are calculated without spin–orbit coupling, which would split Te 5p.", "The remaining notes are on the crystal's structure and ground state.", "Without spin–orbit coupling, a narrow gap in r²SCAN+rVV10 of a compound of Sb, Te, Hg or Tl can be too wide as well as too narrow.", "With spin–orbit coupling a gap in r²SCAN+rVV10 is usually too narrow, so it needn't be nearer the real one than the gap without."], "structure": {"cell": {"a": 8.799, "b": 8.852, "c": 12.258}, "sites": [["Ca", "4a", 0, 0, 0], ["Y", "4b", 0, 0, 0.5], ["Y", "4c", 0.25, 0.25, 0.25], ["Te", "8h", 0, 0.0053, 0.2528], ["Te", "8i", 0.2445, 0.25, 0.5039]], "relaxed_in": "r²SCAN+rVV10", "starting_structure": "a calculated one from the Alexandria database"}, "values": {"filled_shells": {"Y 4d": {"electrons_per_atom": 1.8, "centre_eV": null, "lower_mark_eV": null, "upper_mark_eV": -1.2}, "Te 5s": {"electrons_per_atom": 1.8, "centre_eV": -10.48, "lower_mark_eV": -11.0, "upper_mark_eV": -9.6}, "Te 5p": {"electrons_per_atom": 4.8, "centre_eV": -2.05, "lower_mark_eV": -3.3, "upper_mark_eV": -0.8}}, "shares_within_0.3_eV_of_the_valence_band_top_percent": {"Te 5p": 94, "Y 4d": 3, "Ca 3d": 1, "the rest": 1}, "shares_within_0.3_eV_of_the_conduction_band_bottom_percent": {"Y 4d": 70, "Ca 3d": 20, "Te 5p": 5, "the rest": 5}, "shares_of_the_highest_filled_state_percent": {"Te 5p": 99, "the rest": 1}, "shares_of_the_lowest_empty_state_percent": {"Y 4d": 72, "Ca 3d": 22, "Te 5p": 2, "the rest": 4}}, "ground_state": {"method": "r²SCAN+rVV10", "program": "our DFT code", "energy_above_hull_meV_per_atom": 14, "magnetic_order": "none"}, "notes_on_the_results": {"notes": ["Part of Y 4d lies far down, among the s bands, which pull its lower mark down to −8.9 eV, and can pull its centre too, which comes out at −2.67 eV, so neither is given as a value."]}, "run_times": {"this_property": ["Our DFT code, r²SCAN+rVV10 single point with density of states, 2 runs (14 atoms, 5×5×5 k-mesh, 9×9×9 k-mesh for the density of states): 58 to 60 s each on 16 vCPUs (AMD EPYC).", "Of these, the runs added for the analysis of the shells (methods run: r²SCAN+rVV10) used 15 vCPU-minutes.", "Of these, the runs added for the analysis of the band edges (methods run: r²SCAN+rVV10) used 16 vCPU-minutes.", "A calculation may also rest on runs that weren't added for it."]}}